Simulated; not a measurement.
{"formula": "Zn4MnSe5", "space_group": "P3m1", "property": "relaxed structure and formation energy", "method": {"name": "r²SCAN", "program": "dft", "known_error": "On compounds other than oxides and halides in our tests, it missed measured formation enthalpies by 0.06 eV per atom and volumes by 1.6% on average. Its competing phases and elements may have used any of our builds. Put on one zero, their energies agreed within 0.13 meV per atom in nine of ten, but about one magnetic run in fifty ended in another state."}, "notes": ["A learned potential took the relaxation's first steps, and DFT finished it. No distortion of lower symmetry was looked for, except any that an order of spins or orbitals brings, so the crystal may be unstable against one.", "The hull is built from a list of measured and predicted phases of these elements, in the same method. Most of those were relaxed by a learned potential and then loosely by DFT, which in a few left the potential's cell as it was.", "In our tests the cohesive energies of 22 transition metals missed by 0.4 eV per atom on average, and a compound carries its elements' errors in proportion.", "A label such as Zn1 counts that element's sites, in the structure's order.", "The formation energy is relative to hcp Zn, antiferromagnetic δ-Mn (lower in r²SCAN than its usual form) and trigonal Se.", "A non-collinear magnetic order, of which none was calculated, may be lower.", "Its gap is called direct or indirect in the zone of the magnetic cell, which is twice as large as the crystal's primitive cell and folds its bands.", "r²SCAN can choose the wrong magnetic order, or give one to a crystal that really has none."], "caution": "Some of these results are doubtful; see the notes after them.", "values": {"formation_energy_eV_per_atom": -0.859, "energy_above_hull_meV_per_atom": 9, "cohesive_energy_eV_per_atom": 3.03, "band_gap_eV": 1.61, "gap_is_direct": true, "least_direct_gap_eV": 1.61, "density_g_per_cm3": 5.09, "volume_Å3_per_atom": 23.2, "magnetic_order": "antiferromagnetic", "kind_of_order_is_decided_in_this_method": true, "net_moment_μB_per_formula_unit": 0.0, "dimensions_of_bonding": 3, "is_polar": true, "nearest_neighbours_Å": {"Zn–Se": 2.46, "Mn–Se": 2.5}, "neighbours": {"Zn1, Zn2, Zn3, Zn4, Zn5, Zn6, Zn7 and Zn8": "4 Se at 2.46 Å [ZnSe₄ tetrahedron]", "Mn1 and Mn2": "4 Se at 2.50 to 2.54 Å [MnSe₄ tetrahedron]", "Se1, Se2, Se3, Se6, Se7 and Se8": "4 Zn at 2.46 Å", "Se4 and Se5": "1 Zn at 2.46 Å and 3 Mn at 2.50 Å", "Se9 and Se10": "3 Zn at 2.46 Å and 1 Mn at 2.54 Å"}, "lowest_mixture_of_other_formulas": [{"formula": "ZnSe", "space_group": "F-43m", "share_of_atoms": 0.8, "formation_energy_eV_per_atom": -0.851, "structure_is_from": "the Materials Project"}, {"formula": "MnSe", "space_group": "F-43m", "share_of_atoms": 0.2, "formation_energy_eV_per_atom": -0.94, "structure_is_from": "the Materials Project"}], "energy_above_that_mixture_meV_per_atom": 9}, "measured": ["Measured on Zn0.8Mn0.2Se (alloy, wurtzite, P63mc): density 5.0685 g/cm³ (X-ray density, X-ray diffraction)."], "structure": {"cell": {"a": 4.018, "c": 33.198}, "sites": [["Zn", "1a", 0, 0, 0], ["Zn", "1a", 0, 0, 0.1973], ["Zn", "1a", 0, 0, 0.3947], ["Zn", "1a", 0, 0, 0.5921], ["Zn", "1a", 0, 0, 0.7961], ["Zn", "1b", "1/3", "2/3", 0.0986], ["Zn", "1b", "1/3", "2/3", 0.296], ["Zn", "1b", "1/3", "2/3", 0.4935], ["Mn", "1b", "1/3", "2/3", 0.6936], ["Mn", "1b", "1/3", "2/3", 0.8975], ["Se", "1a", 0, 0, 0.1232], ["Se", "1a", 0, 0, 0.3206], ["Se", "1a", 0, 0, 0.518], ["Se", "1a", 0, 0, 0.7221], ["Se", "1a", 0, 0, 0.926], ["Se", "1b", "1/3", "2/3", 0.0245], ["Se", "1b", "1/3", "2/3", 0.2219], ["Se", "1b", "1/3", "2/3", 0.4193], ["Se", "1b", "1/3", "2/3", 0.6172], ["Se", "1b", "1/3", "2/3", 0.8211]], "relaxed_in": "r²SCAN", "before_relaxation": {"source": "a calculated one from the Alexandria database", "space_group": "P3m1", "cell": {"a": 4.075, "c": 33.484}, "sites": [["Zn", "1a", 0, 0, 0], ["Zn", "1a", 0, 0, 0.1979], ["Zn", "1a", 0, 0, 0.3958], ["Zn", "1a", 0, 0, 0.5936], ["Zn", "1a", 0, 0, 0.7967], ["Zn", "1b", "1/3", "2/3", 0.0989], ["Zn", "1b", "1/3", "2/3", 0.2968], ["Zn", "1b", "1/3", "2/3", 0.4947], ["Mn", "1b", "1/3", "2/3", 0.6945], ["Mn", "1b", "1/3", "2/3", 0.8976], ["Se", "1a", 0, 0, 0.1234], ["Se", "1a", 0, 0, 0.3215], ["Se", "1a", 0, 0, 0.5194], ["Se", "1a", 0, 0, 0.7225], ["Se", "1a", 0, 0, 0.9255], ["Se", "1b", "1/3", "2/3", 0.0244], ["Se", "1b", "1/3", "2/3", 0.2225], ["Se", "1b", "1/3", "2/3", 0.4204], ["Se", "1b", "1/3", "2/3", 0.6188], ["Se", "1b", "1/3", "2/3", 0.8217]]}}, "notes_on_the_results": {"notes": ["Through its 4 Se, each Zn shares corners with 6 to 12 Zn (Zn–Se–Zn 109 to 110°) and 0 to 6 Mn. Through its 4 Se, each Mn shares corners with 6 Zn and 6 Mn (Mn–Se–Mn 107°).", "The MnSe in the mixture lies 40 meV per atom below its usual form, which is in space group Fm-3m (COD 1541251).", "Another structure of this formula, one from the Materials Project in space group R3m, lies 3 meV per atom below the crystal, which counts as a tie, and has nearly the same volume.", "In its magnetic order, a distortion shifts atoms by up to 0.01 Å, which is averaged out in the structure that is given. Before that averaging, Mn1 has 4 Se (1 at 2.49, 2 at 2.51 and 1 at 2.54 Å); Mn2 has 4 Se (1 at 2.49, 2 at 2.51 and 1 at 2.54 Å).", "Without a U, the gap in r²SCAN of a compound with moments on an open d shell can be several times too narrow."]}, "run_times": {"relaxation_and_ground_state": ["The learned potential PET-OMat, first guess at the structure, which DFT may not use (20 atoms): 12 s on 4 vCPUs (AMD EPYC).", "r²SCAN single point, 3 runs (20 atoms, spin-polarised): from 30 s to 59 s (both of those: 49 k-points, light settings) on 4 vCPUs (Intel Xeon), summing to 2.0 min.", "r²SCAN single point, 14 runs (spin-polarised): from 11 s (20 atoms, 64 k-points, light settings) to 66 s (40 atoms, 48 k-points) on 16 vCPUs, summing to 7.7 min.", "r²SCAN relaxation, 2 runs (spin-polarised, 4 steps): 15 s (20 atoms, 49 k-points) and 26 s (40 atoms, 18 k-points) on 16 vCPUs (AMD EPYC).", "r²SCAN single point with band energies, 2 runs (40 atoms, 48 k-points, spin-polarised): 85 s (bands at 10 k-points) and 2.1 min (bands at 45 k-points) on 16 vCPUs (AMD EPYC).", "Together these used 3.3 vCPU-hours."]}}